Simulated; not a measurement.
{"formula": "Na3LiAg4Cl8", "space_group": "R-3m", "property": "Bader charges", "method": {"name": "r²SCAN, with Bader's analysis of the density", "program": "our DFT code", "known_error": "In our tests on over 100 crystals, our DFT code's and VASP's mean charges of an element differed by 0.01 e in the median, and by about 0.3 e at most, in perchlorates, where our DFT code's match a calculation with all the electrons."}, "notes": ["A Bader charge is not an oxidation state: in a salt it's usually smaller, and in an alloy it also counts how the atoms share the space.", "Our own script averages the atoms' charges, and gives any maximum of the density on a bond between two like atoms of a non-metal or metalloid to those atoms.", "The remaining notes are on the crystal's structure and ground state.", "r²SCAN puts Cu's and Ag's filled d levels too high, so such a compound's gap is typically 1 to 2 eV too narrow, and can close."], "values": {"mean_charges_e": {"Na": 0.88, "Li": 0.93, "Ag": 0.62, "Cl": -0.75}, "mean_basin_volumes_Å3": {"Na": 8.9, "Li": 4.1, "Ag": 19.5, "Cl": 28.7}}, "structure": {"cell": {"a": 7.854, "c": 19.014}, "sites": [["Na", "9d", 0.5, 0, 0.5], ["Li", "3b", 0, 0, 0.5], ["Ag", "3a", 0, 0, 0], ["Ag", "9e", 0.5, 0, 0], ["Cl", "6c", 0, 0, 0.2502], ["Cl", "18h", 0.1627, 0.8373, 0.5815]], "relaxed_in": "r²SCAN", "starting_structure": "a calculated one from the Alexandria database"}, "ground_state": {"method": "r²SCAN", "program": "our DFT code", "energy_above_hull_meV_per_atom": 18, "magnetic_order": "none"}, "notes_on_the_results": {"notes": ["The remaining notes are on the crystal's structure and ground state.", "The crystal's relaxation began in space group C2/m with 16 atoms in the primitive cell, and ended within 0.03 Å of the higher symmetry of space group R-3m."]}, "run_times": {"this_property": ["Our DFT code, r²SCAN single point with Bader charges (16 atoms, 5×5×5 k-mesh): 15 s on 16 vCPUs (Intel Xeon)."]}}